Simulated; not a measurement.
{"formula": "Ca2(SO3)2·H2O", "space_group": "Pbcn", "property": "band gap", "method": {"name": "HSE06, without phonons or spin–orbit coupling, but for the values that name the coupling", "program": "dft"}, "notes": ["HSE06's band edges were sought on its k-mesh, at points where the ground state's bands lie at or near their edges, and where its own levels pointed to a narrower gap. So a place that symmetry doesn't fix is usually taken from those bands, and is only rough.", "Coordinates of k are in the reciprocal axes of the conventional cell."], "structure": {"cell": {"a": 10.741, "b": 6.376, "c": 9.866}, "sites": [["Ca", "8d", 0.1442, 0.0204, 0.1295], ["H", "8d", 0.0463, 0.3576, 0.309], ["S", "8d", 0.1302, 0.3347, 0.8818], ["O", "4c", 0, 0.2612, 0.25], ["O", "8d", 0.0506, 0.1377, 0.9022], ["O", "8d", 0.2105, 0.283, 0.7587], ["O", "8d", 0.2164, 0.327, 0.0043]], "relaxed_in": "r²SCAN", "starting_structure": "a measured one from the Crystallography Open Database"}, "values": {"band_gap_eV": 6.76, "gap_type": "indirect", "valence_top_at": "near k = (0, 0, 0.33)", "conduction_bottom_at": "zone-boundary point k = (0, 0.5, 0)", "least_direct_gap_eV": 6.9, "least_direct_gap_at": "near k = (0, 0.43, 0)", "band_gap_with_spin_orbit_eV": 6.76}, "ground_state": {"method": "r²SCAN", "program": "dft", "energy_above_hull_meV_per_atom": 62, "band_gap_eV": 5.66, "magnetic_order": "none"}, "notes_on_the_results": {"notes": ["Spin–orbit coupling doesn't change the gap in r²SCAN on this structure, and so is taken not to change HSE06's."], "on_the_method": {"known_error": "In our tests on 19 crystals other than halides to which it gave over 6 eV, HSE06 missed the measured gap, mostly an edge of absorption, by 0.65 eV on average, and was usually too narrow."}}, "run_times": {"this_property": ["HSE06 single point with band energies (52 atoms, 12 k-points, bands at 8 k-points): 39 s on 32 vCPUs (AMD EPYC).", "r²SCAN+SOC single point with band energies (52 atoms, 16 k-points, with a search for the band edges over many further k-points): 43 s on 16 vCPUs (AMD EPYC).", "Together these used 32 vCPU-minutes.", "Of these, the runs added for a study of the band edges with spin–orbit coupling (methods run: r²SCAN+SOC) used 11 vCPU-minutes.", "A calculation may also rest on runs that weren't added for it."]}}